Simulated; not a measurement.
{"material": "GaN with Sc on 50% of the cation sites, with the dopants filling adjacent basal planes in turn, stress-free", "wanted": "its permittivity, stiffness and piezoelectric constants", "series": ["GaN with 24 Sc on cation sites, in a cell of 48 formula units, stress-free: the dopants' arrangement changes", "GaN with n Sc on cation sites, in a cell of 48 formula units, with the dopants filling adjacent basal planes in turn, stress-free: the number n changes"], "method": "Plane-wave PAW DFT in our DFT code, at 0 K, in a neutral periodic cell of 48 formula units, Ga24Sc24N48, with a smooth cutoff centred at 570 eV (510 in HSE06). Structures were searched with the learned potential PET-MAD, and relaxed on the forces of r²SCAN+rVV10. The cell's a and c are relaxed, and it keeps its hexagonal shape. Values in r²SCAN, PBEsol, LDA and HSE06 are each relaxed again in that functional, on its own lattice. Gaps are between the last filled and the first empty level on four k-points that include Γ, after a search for lower electronic states. Optical permittivities and Born charges are by perturbation theory, on k-points that our DFT code refines. The ions' harmonic response, the stiffness and the Berry phases are by finite differences on a shifted 2×2×2 k-mesh, and in HSE06 on those four points.", "definitions": "Permittivities are relative and at fixed strain, stiffnesses are at fixed field, and piezoelectric constants are the proper ones. All are those of one domain, with no part from moving walls, hopping defects or a change of phase. Axis 3 is c, from a cation to the anion that it bonds along c, and the tensors are averaged about it. d33f = e33/C33 and e31f = e31 − e33·C13/C33 are a clamped film's, kt² = e33²/(e33² + ε₀·ε33·C33), and the sound speed is the longitudinal one at open circuit. The effective polar frequency is that at which one vibration with all the Born charges' strength would give the ions' part of the permittivity. The shifts are means along axis 3, for a field or a strain along it, and linearity is tested only there. Coordinations are Hoppe's effective ones.", "known_errors": ["Mean errors of r²SCAN+rVV10 against measurements at room temperature, with marks that were set beforehand: undoped wurtzites' stiffness, 5% on 15 values (mark 10%); undoped wurtzites' piezoelectric constants, 17% on 6 values (mark 20%); undoped wurtzites' static permittivity, 8% on 5 values (mark 15%); d33 in wurtzite alloys other than AlScN, 57% on 4 values (mark 30%), which misses; their gain in d33, 37% on 6 changes with doping (mark 50%); wurtzites' optical permittivity, 12% on 11 values (mark 10%) and 37% on 5 changes with doping (mark 50%), which misses.", "For GaN alone, the sizes were off by these amounts: static permittivity +0 to +1% (2 values); stiffness −2 to +5% (5 values); optical permittivity +1% (1 value).", "Most alloys' measured values are films' or resonators', and laboratories differ by up to about half, so that error may not all be the method's. Strained films, GaN's piezoelectric constants and hosts other than AlN, GaN and ZnO weren't checked against measurements.", "Against denser k-meshes, in three alloys, the semilocal permittivities, stiffnesses and e33 moved by 0.2% at most, and the shears' e by under 2%.", "In 8 polar cells VASP, along our DFT code's patterns of shifts, differed on average by 12.6% in the ions' part of ε33, 1.2% in e33 and 0.3% in C33.", "In 12 nitride alloys, the standard deviation between two or three quasi-random arrangements was 0 to 8% in e33, 1 to 12% in d33f and 0 to 5% in ε33."], "phases": {"wurtzite": {"static_permittivity_33": {"r²SCAN+rVV10": 12.4, "r²SCAN": 12.47, "PBEsol": 13.37, "LDA": 13.04, "HSE06": 12.01}, "static_permittivity_11": {"r²SCAN+rVV10": 11.4, "r²SCAN": 11.5, "PBEsol": 12.02, "LDA": 11.69, "HSE06": 10.98}, "optical_permittivity_33": {"r²SCAN+rVV10": 5.93, "r²SCAN": 5.91, "PBEsol": 6.52, "LDA": 6.48, "HSE06": 5.49}, "optical_permittivity_11": {"r²SCAN+rVV10": 6.0, "r²SCAN": 5.99, "PBEsol": 6.53, "LDA": 6.46, "HSE06": 5.56}, "e33_C_per_m2": {"r²SCAN+rVV10": 1.21, "r²SCAN": 1.13, "PBEsol": 1.23, "LDA": 1.3, "HSE06": 1.18}, "e31_C_per_m2": {"r²SCAN+rVV10": -0.39, "r²SCAN": -0.35, "PBEsol": -0.39, "LDA": -0.42, "HSE06": -0.36}, "e15_C_per_m2": {"r²SCAN+rVV10": -0.31, "r²SCAN": -0.29, "PBEsol": -0.3, "LDA": -0.33, "HSE06": -0.29}, "d33_pm_per_V": {"r²SCAN+rVV10": 8.6, "r²SCAN": 7.8, "PBEsol": 9.4, "LDA": 9.6, "HSE06": 7.9}, "d31_pm_per_V": {"r²SCAN+rVV10": -3.6, "r²SCAN": -3.3, "PBEsol": -4.0, "LDA": -4.1, "HSE06": -3.3}, "d15_pm_per_V": {"r²SCAN+rVV10": -5.4, "r²SCAN": -4.9, "PBEsol": -5.5, "LDA": -5.8, "HSE06": -4.6}, "d33f_pm_per_V": {"r²SCAN+rVV10": 4.98, "r²SCAN": 4.64, "PBEsol": 5.34, "LDA": 5.35, "HSE06": 4.76}, "e31f_C_per_m2": {"r²SCAN+rVV10": -0.99, "r²SCAN": -0.89, "PBEsol": -1.01, "LDA": -1.1, "HSE06": -0.92}, "thickness_coupling_kt2_percent": {"r²SCAN+rVV10": 5.2, "r²SCAN": 4.5, "PBEsol": 5.2, "LDA": 5.7, "HSE06": 5.0}, "C33_GPa": {"r²SCAN+rVV10": 244, "r²SCAN": 244, "PBEsol": 230, "LDA": 243, "HSE06": 247}, "C11_GPa": {"r²SCAN+rVV10": 271, "r²SCAN": 269, "PBEsol": 260, "LDA": 275, "HSE06": 276}, "C12_GPa": {"r²SCAN+rVV10": 119, "r²SCAN": 116, "PBEsol": 115, "LDA": 123, "HSE06": 118}, "C13_GPa": {"r²SCAN+rVV10": 120, "r²SCAN": 117, "PBEsol": 117, "LDA": 127, "HSE06": 117}, "C44_GPa": {"r²SCAN+rVV10": 58, "r²SCAN": 59, "PBEsol": 55, "LDA": 56, "HSE06": 63}, "sound_speed_along_c_km_per_s": {"r²SCAN+rVV10": 7.46, "r²SCAN": 7.46, "PBEsol": 7.23, "LDA": 7.34, "HSE06": 7.51}, "gap_eV": {"r²SCAN+rVV10": 2.83, "r²SCAN": 2.82, "PBEsol": 2.41, "LDA": 2.62, "HSE06": 3.57}, "lattice_constants_A": {"r²SCAN+rVV10": [3.336, 5.309], "r²SCAN": [3.342, 5.323], "PBEsol": [3.333, 5.3], "LDA": [3.302, 5.256], "HSE06": [3.342, 5.31]}, "what_explains_them_in_r²SCAN+rVV10": {"c_over_a": 1.591, "mean_u": 0.3834, "least_and_most_buckling_of_a_column_A": [0.62, 0.62], "volume_per_cation_site_A3": 25.59, "density_g_per_cm3": 4.63, "by_element": {"Sc": {"coordination": 4.0, "bond_A": 2.058, "bader_charge_e": 1.86, "born_charge_11_33_e": [3.16, 3.16], "shift_against_N_pm_per_MV_per_cm": 0.33, "shift_against_N_pm_per_percent_of_strain": 1.23}, "Ga": {"coordination": 4.0, "bond_A": 1.99, "bader_charge_e": 1.63, "born_charge_11_33_e": [2.75, 2.85], "shift_against_N_pm_per_MV_per_cm": 0.28, "shift_against_N_pm_per_percent_of_strain": 1.05}, "N": {"coordination": 4.0, "bond_A": 2.023, "bader_charge_e": -1.75, "born_charge_11_33_e": [-2.95, -3.0]}}, "effective_polar_frequency_11_33_per_cm": [531, 492], "ions'_part_of_the_permittivity_33": {"linear": 6.46, "between fields of ±1 MV/cm": 6.47}, "with_the_ions_clamped": {"e33_C_per_m2": -0.93, "C33_GPa": 330}, "ions'_part_of_e33_C_per_m2": {"linear": 2.14, "between strains of ±0.5%": 2.14}}}}, "changes": {"from": "GaN with Sc on 50% of the cation sites, stress-free", "the wurtzite phase's static permittivity along c": {"r²SCAN+rVV10": -3.2, "r²SCAN": -2.86, "PBEsol": -3.1, "LDA": -3.56, "HSE06": -2.68, "methods_agree_on_the_sign": "yes"}, "the wurtzite phase's e33, in C/m²": {"r²SCAN+rVV10": -1.54, "r²SCAN": -1.4, "PBEsol": -1.52, "LDA": -1.77, "HSE06": -1.32, "methods_agree_on_the_sign": "yes"}, "the wurtzite phase's d33 with its plane clamped, in pm/V": {"r²SCAN+rVV10": -13.42, "r²SCAN": -11.46, "PBEsol": -14.3, "LDA": -16.91, "HSE06": -10.81, "methods_agree_on_the_sign": "yes"}, "the wurtzite phase's thickness coupling kt², in %": {"r²SCAN+rVV10": -21.6, "r²SCAN": -18.6, "PBEsol": -21.8, "LDA": -26.1, "HSE06": -18.0, "methods_agree_on_the_sign": "yes"}, "the wurtzite phase's C33, in GPa": {"r²SCAN+rVV10": 94, "r²SCAN": 87, "PBEsol": 90, "LDA": 105, "HSE06": 86, "methods_agree_on_the_sign": "yes"}}, "r²SCAN+rVV10_structure_of_the_wurtzite_phase": {"cell_A": [[10.009, 0.0, 0.0], [0.0, 11.557, 0.0], [0.0, 0.0, 10.617]], "fractional_positions": {"Sc": "0.0000 0.0000 0.9899; 0.1667 0.2500 0.9899; 0.0000 0.1667 0.2549; 0.1667 0.4167 0.2549; 0.0000 0.5000 0.9899; 0.1667 0.7500 0.9899; 0.0000 0.6667 0.2549; 0.1667 0.9167 0.2549; 0.3333 0.0000 0.9899; 0.5000 0.2500 0.9899; 0.3333 0.1667 0.2549; 0.5000 0.4167 0.2549; 0.3333 0.5000 0.9899; 0.5000 0.7500 0.9899; 0.3333 0.6667 0.2549; 0.5000 0.9167 0.2549; 0.6667 0.0000 0.9899; 0.8333 0.2500 0.9899; 0.6667 0.1667 0.2549; 0.8333 0.4167 0.2549; 0.6667 0.5000 0.9899; 0.8333 0.7500 0.9899; 0.6667 0.6667 0.2549; 0.8333 0.9167 0.2549", "Ga": "0.0000 0.0000 0.5093; 0.1667 0.2500 0.5093; 0.0000 0.1667 0.7459; 0.1667 0.4167 0.7459; 0.0000 0.5000 0.5093; 0.1667 0.7500 0.5093; 0.0000 0.6667 0.7459; 0.1667 0.9167 0.7459; 0.3333 0.0000 0.5093; 0.5000 0.2500 0.5093; 0.3333 0.1667 0.7459; 0.5000 0.4167 0.7459; 0.3333 0.5000 0.5093; 0.5000 0.7500 0.5093; 0.3333 0.6667 0.7459; 0.5000 0.9167 0.7459; 0.6667 0.0000 0.5093; 0.8333 0.2500 0.5093; 0.6667 0.1667 0.7459; 0.8333 0.4167 0.7459; 0.6667 0.5000 0.5093; 0.8333 0.7500 0.5093; 0.6667 0.6667 0.7459; 0.8333 0.9167 0.7459", "N": "0.0000 0.0000 0.1886; 0.1667 0.2500 0.1886; 0.0000 0.1667 0.4557; 0.1667 0.4167 0.4557; 0.0000 0.0000 0.6941; 0.1667 0.2500 0.6941; 0.0000 0.1667 0.9285; 0.1667 0.4167 0.9285; 0.0000 0.5000 0.1886; 0.1667 0.7500 0.1886; 0.0000 0.6667 0.4557; 0.1667 0.9167 0.4557; 0.0000 0.5000 0.6941; 0.1667 0.7500 0.6941; 0.0000 0.6667 0.9285; 0.1667 0.9167 0.9285; 0.3333 0.0000 0.1886; 0.5000 0.2500 0.1886; 0.3333 0.1667 0.4557; 0.5000 0.4167 0.4557; 0.3333 0.0000 0.6941; 0.5000 0.2500 0.6941; 0.3333 0.1667 0.9285; 0.5000 0.4167 0.9285; 0.3333 0.5000 0.1886; 0.5000 0.7500 0.1886; 0.3333 0.6667 0.4557; 0.5000 0.9167 0.4557; 0.3333 0.5000 0.6941; 0.5000 0.7500 0.6941; 0.3333 0.6667 0.9285; 0.5000 0.9167 0.9285; 0.6666 0.0000 0.1886; 0.8333 0.2500 0.1886; 0.6667 0.1667 0.4557; 0.8333 0.4167 0.4557; 0.6667 0.0000 0.6941; 0.8333 0.2500 0.6941; 0.6667 0.1667 0.9285; 0.8333 0.4167 0.9285; 0.6666 0.5000 0.1886; 0.8333 0.7500 0.1886; 0.6667 0.6667 0.4557; 0.8333 0.9167 0.4557; 0.6667 0.5000 0.6941; 0.8333 0.7500 0.6941; 0.6667 0.6667 0.9285; 0.8333 0.9167 0.9285"}}, "run_times": ["one phase's search with PET-MAD, and its r²SCAN+rVV10 relaxations in our DFT code, 2 runs (96 atoms): 158 to 202 s each on 8 vCPUs (AMD EPYC).", "r²SCAN+rVV10 relaxations and responses to fields and strains, for 1 phase, in our DFT code (96 atoms): 132 s on one H200.", "the phases relaxed again in r²SCAN, in our DFT code, with steps from PET-MAD (96 atoms): 73 s on 8 vCPUs (AMD EPYC).", "r²SCAN relaxations and responses to fields and strains, for 1 phase, in our DFT code (96 atoms): 88 s on one H200.", "the phases relaxed again in PBEsol, in our DFT code, with steps from PET-MAD (96 atoms): 44 s on 8 vCPUs (AMD EPYC).", "PBEsol relaxations and responses to fields and strains, for 1 phase, in our DFT code (96 atoms): 76 s on one H200.", "the phases relaxed again in LDA, in our DFT code, with steps from PET-MAD (96 atoms): 63 s on 8 vCPUs (AMD EPYC).", "LDA relaxations and responses to fields and strains, for 1 phase, in our DFT code (96 atoms): 69 s on one H200.", "HSE06 relaxations and responses to fields and strains, for 1 phase, in our DFT code (96 atoms): 216 s on one H200."]}